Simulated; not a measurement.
{"formula": "SrMn2O4", "space_group": "Pbcm", "property": "electric field gradients and quadrupole couplings", "method": {"name": "r²SCAN+U (U = 1.7 eV on Mn)", "program": "dft", "known_error": "In our tests on 74 crystals, none a known magnet or with a U, 83 quadrupole couplings lay typically 10% from the measured ones, but small ones can be far off, and in four salts with nearly degenerate d orbitals Fe's Mössbauer splittings were mostly 1.6 to 3 times too large."}, "notes": ["The gradients are for atoms at rest. Vzz is the tensor's principal value of largest size. A coupling is the size of eQVzz/h, for the isotope's tabulated quadrupole moment Q (Stone, IAEA, INDC(NDS)-0833, 2021). A site's number counts its element's sites in the structure's order.", "The gradients are those of the magnetic state, whose order, uneven filling of the orbitals or slight distortion can give a site a gradient or an asymmetry that the structure's symmetry forbids. Where it makes a site's atoms differ, the largest is given. An NQR line leaves out the hyperfine field of that order, which would split it.", "The remaining notes are on the crystal's structure and ground state.", "In our tests on oxides, the gap in r²SCAN with a U missed measured ones by 0.5 eV on average, and was about as often too wide as too narrow.", "r²SCAN+U can choose the wrong magnetic order, or give one to a crystal that really has none."], "caution": "Some of these results are doubtful; see the notes after them.", "values": {"sites": {"Sr": {"Vzz_1e21_V_per_m2": 2.15, "asymmetry": 0.77, "isotope": "87Sr", "quadrupole_coupling_size_MHz": 15.8, "highest_NQR_line_MHz": 2.51}, "Mn": {"Vzz_1e21_V_per_m2": 5.82, "asymmetry": 0.37, "Vzz_axis": "at 87° to its shortest bond (to O)", "isotope": "55Mn", "quadrupole_coupling_size_MHz": 46.4, "highest_NQR_line_MHz": 13.6}, "O1": {"Vzz_1e21_V_per_m2": -6.65, "asymmetry": 0.4, "isotope": "17O", "quadrupole_coupling_size_MHz": 4.12, "highest_NQR_line_MHz": 1.2}, "O2": {"Vzz_1e21_V_per_m2": 7.35, "asymmetry": 0.57, "isotope": "17O", "quadrupole_coupling_size_MHz": 4.55, "highest_NQR_line_MHz": 1.29}, "O3": {"Vzz_1e21_V_per_m2": -2.86, "asymmetry": 0.94, "isotope": "17O", "quadrupole_coupling_size_MHz": 1.77, "highest_NQR_line_MHz": 0.472}}}, "structure": {"cell": {"a": 3.313, "b": 10.215, "c": 9.889}, "sites": [["Sr", "4d", 0.1788, 0.1512, 0.25], ["Mn", "8e", 0.2981, 0.6084, 0.5685], ["O", "4c", 0.042, 0.25, 0], ["O", "4d", 0.3069, 0.8293, 0.25], ["O", "8e", 0.3017, 0.524, 0.1032]], "relaxed_in": "r²SCAN+U (U = 1.7 eV on Mn)", "starting_structure": "a guess, made by putting other elements into another crystal's structure, and relaxing or resizing it with learned potentials"}, "ground_state": {"method": "r²SCAN+U", "program": "dft", "energy_above_hull_meV_per_atom": 6, "magnetic_order": "antiferromagnetic"}, "notes_on_the_results": {"notes": ["By Löwdin's projections, Mn's d orbitals hold 5.06 electrons, and dxy + dx²−y² − (dxz + dyz)/2 − dz² is −0.30, with z along the axis of Vzz. These counts move charge from anions to cations, so they compare only between sites with like neighbours, and to about 0.03 electron. A positive imbalance makes Vzz more positive, but uneven p orbitals, which aren't counted, often outweigh it.", "Where the asymmetry is near 1, Vzz's sign and axis say little.", "The remaining notes are on the crystal's structure and ground state.", "In rougher runs, whose k-points may differ, another magnetic order lies only 0.4 meV per Mn above the one that is given, and has a gap in r²SCAN+U that is about 0.4 eV narrower.", "The electrons with a U may settle in several states, and this is the lowest that a search found in this cell."]}, "run_times": {"this_property": ["r²SCAN+U single point with electric field gradients (56 atoms, 60 k-points, spin-polarised): 46 s on 16 vCPUs (AMD EPYC).", "r²SCAN+U single point (56 atoms, 60 k-points, spin-polarised): 79 s on 16 vCPUs (AMD EPYC).", "Together these used 33 vCPU-minutes."]}}